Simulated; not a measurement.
{"material": "Pt on GaAs(110)", "family": "semiconductors under one contact", "design": {"semiconductor": "GaAs", "face": "(110)", "contact": "Pt"}, "name": "Pt on GaAs(110)", "semiconductor": "GaAs", "semiconductor_face": "(110)", "contact": "Pt", "contact_structure": "fcc", "contact_space_group": "Fm-3m", "spin": "none, so any magnetic order is left out", "terminating_element": null, "segregated_element": null, "method": "Periodic cells of alternating semiconductor and contact, each with two interfaces and its own orientation of the contact, which takes the strain. The learned potential PET-MAD chose each cell's endings and arrangement. Our DFT code then relaxed all but the semiconductor's middle in r²SCAN (PAW, 480 eV). A barrier joins r²SCAN's Fermi level to the bulk's HSE06 band edges through the electrostatic potential in that middle, with spin–orbit coupling in the valence edge. It and the interface energy are means of the cell's two interfaces. The interface energy is against the bulk semiconductor and the strained contact, whose strain energy is the learned potential's, at the chemical potentials given, which are in the middle of any range that is left free, and against the pure element for any added atoms. That with no reservoir has each cell at the potentials that favour it least, of those that the two crystals allow. A relaxation has settled once its forces are under 0.12 eV/Å and the next step promises under 0.03 eV, or once they are under 0.35 eV/Å and two steps have gained under 0.03 eV.", "check_against_measurements": {"summary": "The calculated electron barriers were compared with 84 published values, for cleanly laid metals and a few silicides on 16 semiconductors, and their difference between two semiconductors under one contact was 0.42 eV off (root mean square), or 0.38 eV without two partly finished cases. Diamond, SiC, GaN and ZnO were then set aside, as their barriers had been 0.6 to 1.2 eV off in separate checks of changing the contact, and on the other eleven it was 0.30 eV off, against 0.58 eV for predicting none, with barriers that were 0.16 eV too low on average, and nearly 0.4 eV on ZnS, ZnTe and CdTe. The difference between two contacts on one III–V crystal was worse than predicting none, and so was that between two nitrides or other such compounds on Si or Ge. On Ge, counting a later comparison, six of the seven contacts that were calculated under 0.35 eV measure 0.49 to 0.60. The ordered alloys, InAs, GaSb, AlSb, AlP, BP, BAs, BeTe, CdSe, the polar faces of CdS, compound contacts on any of these but Si and Ge, hole barriers, interface energies and the effect of changing the face are unchecked.", "properties": {"electron barrier": {"bar": "missed, with an error in a change of 0.42 eV, against a bar of 0.40 and 1.50 for predicting no change, once two partly finished cases are counted", "least_change_taken_as_resolved": "0.45 eV"}}, "failed": {"a barrier's change between two contacts on one III–V crystal": "an error in a change of 0.22 eV, against a bar of 0.40 and 0.17 for predicting no change", "a barrier's change between two nitrides or other such compounds on Si or Ge": "an error in a change of 0.36 eV, against a bar of 0.40 and 0.26 for predicting no change"}}, "notes": ["arsenic's chemical potential is against its layers as r²SCAN relaxed them, which lie much further apart than in grey arsenic", "every interface is clean and at 0 K; the search lets the outer 3 to 4 Å of each crystal mix, which for a reactive metal can take up most or all of the contact, as that may be only 11 Å thick", "the search is short and can miss the lowest arrangement, and the barriers have no image lowering or band bending", "the k-mesh is shifted to leave out the zone's centre, so states at a band's very edge aren't sampled; a negative barrier means that the Fermi level lies in the band, and its size is rough", "VASP supplied the band edges' small steps from the k-mesh to the true extrema, and the spin–orbit shift"], "caution": "Some of these results are doubtful; see the notes after them.", "electron_barrier_eV": 0.7, "hole_barrier_eV": 0.53, "hse06_band_gap_eV": 1.23, "interface_energy_J_per_m2": -0.86, "interface_energy_with_no_reservoir_J_per_m2": -0.78, "values_are": "means over the cells", "cells_without_a_result": 0, "barrier_standard_error_eV": 0.07, "barrier_standard_error_is": "from the 0.14 eV by which such a contact's cells usually scatter", "chemical_potentials_against_the_elements_eV": {"Ga": -0.45, "As": -0.45, "Pt": 0.0}, "cells": [{"contact_face": "(110)", "contact_strains_percent": [1.8, 1.8], "area_angstrom2": 68.2, "formula": "As42Ga42Pt55", "electron_barrier_eV": 0.72, "hole_barrier_eV": 0.51, "interface_energy_J_per_m2": -0.53, "rough_electron_barriers_at_the_semiconductors_upper_and_lower_faces_from_the_field_in_its_middle_eV": [0.48, 0.96], "k_mesh": [4, 4, 1], "largest_force_eV_per_angstrom": 0.061, "relaxation_settled": true, "thickest_mixed_layer_angstrom": 7.5, "contact_atoms": 55, "contact_atoms_over_3.6_angstrom_from_the_semiconductors": 9, "structure_from_the_learned_potential": {"lattice_angstrom": [[4.01, 5.671, 0.0], [-8.019, 5.671, 0.0], [2.229, 2.499, 39.653]], "species": ["Pt", "Pt", "Pt", "Pt", "Pt", "As", "Pt", "As", "Ga", "Pt", "As", "Ga", "Pt", "Ga", "Pt", "Pt", "Pt", "Pt", "As", "Pt", "Pt", "Ga", "As", "Pt", "Ga", "Ga", "As", "Pt", "Pt", "Pt", "Pt", "As", "Pt", "As", "As", "Ga", "Ga", "Ga", "Ga", "Ga", "Ga", "As", "As", "As", "Ga", "As", "Ga", "As", "Ga", "As", "Ga", "As", "Ga", "As", "Ga", "As", "Ga", "As", "Ga", "As", "Ga", "As", "Ga", "As", "Ga", "As", "Ga", "As", "Ga", "As", "Ga", "As", "Ga", "As", "Ga", "As", "Ga", "As", "Ga", "As", "Ga", "As", "Ga", "As", "Ga", "As", "As", "As", "As", "Ga", "Ga", "Ga", "Ga", "Ga", "As", "Ga", "As", "As", "Pt", "Pt", "Pt", "Pt", "Pt", "Pt", "As", "Pt", "Ga", "Ga", "As", "Pt", "Pt", "Pt", "Pt", "Ga", "As", "Pt", "Pt", "Pt", "Pt", "Pt", "Pt", "Pt", "Pt", "Pt", "Pt", "Pt", "Pt", "Pt", "Pt", "Pt", "Pt", "Pt", "Pt", "Pt", "Pt", "Pt", "Pt", "Pt", "Pt"], "cartesian_positions_angstrom": [[2.444, 4.652, -18.25], [-4.109, 6.577, -18.277], [-2.926, 2.778, -18.19], [-1.667, 7.883, -18.151], [-0.27, 3.618, -18.137], [0.889, 1.412, -17.846], [-2.57, 10.44, -17.505], [-0.962, 5.776, -17.335], [-4.428, 3.574, -16.353], [1.227, 6.302, -16.37], [-4.589, 7.368, -16.069], [-1.62, 2.937, -16.043], [1.469, 3.184, -15.956], [-4.537, 10.61, -15.98], [-2.923, 5.462, -15.872], [-2.441, 8.304, -15.307], [-5.747, 5.506, -15.012], [-0.302, 1.351, -14.602], [0.452, 4.939, -14.415], [0.068, 7.504, -14.173], [-1.734, 4.052, -13.756], [-2.201, 6.495, -13.478], [-2.882, 9.606, -13.275], [2.669, 4.224, -13.508], [-6.296, 7.489, -13.203], [2.091, 6.643, -12.806], [-3.742, 3.535, -12.441], [-5.229, 5.407, -12.243], [-3.753, 7.773, -11.96], [-0.288, 2.767, -11.858], [0.214, 7.02, -11.206], [-5.225, 9.652, -11.018], [-6.109, 7.341, -10.372], [-2.085, 7.079, -10.216], [-1.667, 1.738, -10.071], [0.191, 4.715, -10.421], [-4.245, 5.756, -9.948], [-3.824, 11.392, -9.784], [-2.046, 8.458, -8.099], [-6.061, 8.35, -8.121], [-1.975, 2.958, -7.949], [-4.058, 4.24, -8.028], [0.062, 4.252, -7.989], [-4.048, 9.85, -7.909], [-4.01, 5.671, -6.015], [-2.005, 7.088, -6.015], [0.0, 0.0, -6.015], [-6.015, 7.088, -6.015], [0.0, 5.671, -6.015], [-2.005, 1.418, -6.015], [-2.005, 8.506, -4.01], [-4.01, 4.253, -4.01], [2.005, 2.835, -4.01], [-4.01, 9.924, -4.01], [-2.005, 2.835, -4.01], [0.0, 4.253, -4.01], [-4.01, 5.671, -2.005], [-2.005, 7.088, -2.005], [0.0, 0.0, -2.005], [-6.015, 7.088, -2.005], [0.0, 5.671, -2.005], [-2.005, 1.418, -2.005], [-2.005, 8.506, 0.0], [-4.01, 4.253, 0.0], [2.005, 2.835, 0.0], [-4.01, 9.924, 0.0], [-2.005, 2.835, 0.0], [0.0, 4.253, 0.0], [-4.01, 5.671, 2.005], [-2.005, 7.088, 2.005], [0.0, 0.0, 2.005], [-6.015, 7.088, 2.005], [0.0, 5.671, 2.005], [-2.005, 1.418, 2.005], [-2.005, 8.506, 4.01], [-4.01, 4.253, 4.01], [2.005, 2.835, 4.01], [-4.01, 9.924, 4.01], [-2.005, 2.835, 4.01], [0.0, 4.253, 4.01], [-4.01, 5.671, 6.015], [-2.005, 7.088, 6.015], [0.0, 0.0, 6.015], [-6.015, 7.088, 6.015], [0.0, 5.671, 6.015], [-2.005, 1.418, 6.015], [-4.031, 9.831, 7.952], [-4.044, 4.275, 7.986], [0.032, 4.291, 8.034], [-1.992, 8.508, 7.945], [-2.011, 2.89, 8.045], [-6.076, 8.438, 8.065], [-4.021, 5.54, 10.079], [-3.801, 10.508, 10.246], [-2.239, 7.315, 10.115], [0.419, 5.196, 10.305], [-2.244, 2.5, 10.519], [-6.314, 7.836, 10.533], [-1.9, 4.885, 11.347], [-0.426, 1.234, 11.597], [-5.88, 5.694, 11.598], [-0.277, 7.218, 11.55], [2.29, 4.313, 11.646], [-2.74, 8.836, 11.93], [-0.337, 3.493, 12.663], [-3.677, 6.343, 13.054], [-4.163, 3.881, 12.611], [1.805, 6.298, 13.325], [-4.624, 8.613, 13.542], [-3.602, 10.81, 13.836], [1.32, 3.934, 14.394], [0.115, 7.816, 14.351], [-1.337, 2.906, 14.701], [-5.397, 5.749, 14.729], [-2.039, 6.81, 14.755], [-2.063, 9.122, 15.708], [-3.354, 4.429, 15.769], [0.714, 1.464, 15.773], [-0.566, 5.285, 15.872], [2.106, 6.197, 15.876], [-4.69, 8.177, 15.895], [1.394, 3.924, 17.274], [-2.643, 6.728, 17.162], [-1.272, 2.953, 17.364], [-3.945, 10.515, 17.198], [-5.312, 5.765, 17.24], [0.092, 7.697, 17.232], [0.758, 1.562, 18.615], [-3.292, 4.394, 18.656], [2.093, 6.237, 18.693], [-4.576, 8.186, 18.672], [-1.88, 9.056, 18.579], [-0.592, 5.326, 18.668], [-3.784, 10.492, 19.962], [0.072, 7.647, 20.085], [1.384, 3.793, 20.097], [-5.288, 5.912, 20.0], [-2.584, 6.796, 19.976], [-1.304, 2.943, 20.104]]}, "structure_relaxed_in_r2scan": {"lattice_angstrom": [[4.01, 5.671, 0.0], [-8.019, 5.671, 0.0], [2.25, 2.464, 39.633]], "species": ["Pt", "Pt", "Pt", "Pt", "Pt", "As", "Pt", "As", "Ga", "Pt", "As", "Ga", "Pt", "Ga", "Pt", "Pt", "Pt", "Pt", "As", "Pt", "Pt", "Ga", "As", "Pt", "Ga", "Ga", "As", "Pt", "Pt", "Pt", "Pt", "As", "Pt", "As", "As", "Ga", "Ga", "Ga", "Ga", "Ga", "Ga", "As", "As", "As", "Ga", "As", "Ga", "As", "Ga", "As", "Ga", "As", "Ga", "As", "Ga", "As", "Ga", "As", "Ga", "As", "Ga", "As", "Ga", "As", "Ga", "As", "Ga", "As", "Ga", "As", "Ga", "As", "Ga", "As", "Ga", "As", "Ga", "As", "Ga", "As", "Ga", "As", "Ga", "As", "Ga", "As", "As", "As", "As", "Ga", "Ga", "Ga", "Ga", "Ga", "As", "Ga", "As", "As", "Pt", "Pt", "Pt", "Pt", "Pt", "Pt", "As", "Pt", "Ga", "Ga", "As", "Pt", "Pt", "Pt", "Pt", "Ga", "As", "Pt", "Pt", "Pt", "Pt", "Pt", "Pt", "Pt", "Pt", "Pt", "Pt", "Pt", "Pt", "Pt", "Pt", "Pt", "Pt", "Pt", "Pt", "Pt", "Pt", "Pt", "Pt", "Pt", "Pt"], "cartesian_positions_angstrom": [[2.389, 4.684, -18.268], [-4.106, 6.642, -18.25], [-2.938, 2.818, -18.183], [-1.648, 7.891, -18.155], [-0.312, 3.659, -18.157], [0.909, 1.417, -17.839], [-2.562, 10.434, -17.503], [-0.866, 5.822, -17.292], [-4.413, 3.585, -16.312], [1.277, 6.369, -16.288], [-4.6, 7.351, -16.021], [-1.6, 3.001, -16.043], [1.481, 3.183, -16.007], [-4.536, 10.631, -15.999], [-2.871, 5.459, -15.914], [-2.43, 8.272, -15.342], [-5.792, 5.491, -15.003], [-0.311, 1.389, -14.595], [0.462, 4.939, -14.434], [0.065, 7.52, -14.118], [-1.716, 4.091, -13.728], [-2.234, 6.528, -13.478], [-2.918, 9.55, -13.319], [2.624, 4.192, -13.508], [-6.277, 7.449, -13.205], [2.074, 6.635, -12.809], [-3.728, 3.55, -12.399], [-5.289, 5.347, -12.241], [-3.756, 7.753, -11.909], [-0.268, 2.752, -11.868], [0.211, 7.035, -11.169], [-5.251, 9.648, -11.021], [-6.07, 7.317, -10.357], [-2.076, 7.075, -10.214], [-1.649, 1.749, -10.088], [0.18, 4.712, -10.406], [-4.206, 5.718, -9.971], [-3.817, 11.402, -9.799], [-2.038, 8.457, -8.095], [-6.057, 8.334, -8.118], [-1.979, 2.956, -7.944], [-4.06, 4.238, -8.025], [0.062, 4.235, -7.968], [-4.047, 9.84, -7.924], [-4.01, 5.671, -6.015], [-2.005, 7.088, -6.015], [0.0, 0.0, -6.015], [-6.015, 7.088, -6.015], [0.0, 5.671, -6.015], [-2.005, 1.418, -6.015], [-2.005, 8.506, -4.01], [-4.01, 4.253, -4.01], [2.005, 2.835, -4.01], [-4.01, 9.924, -4.01], [-2.005, 2.835, -4.01], [0.0, 4.253, -4.01], [-4.01, 5.671, -2.005], [-2.005, 7.088, -2.005], [0.0, 0.0, -2.005], [-6.015, 7.088, -2.005], [0.0, 5.671, -2.005], [-2.005, 1.418, -2.005], [-2.005, 8.506, 0.0], [-4.01, 4.253, 0.0], [2.005, 2.835, 0.0], [-4.01, 9.924, 0.0], [-2.005, 2.835, 0.0], [0.0, 4.253, 0.0], [-4.01, 5.671, 2.005], [-2.005, 7.088, 2.005], [0.0, 0.0, 2.005], [-6.015, 7.088, 2.005], [0.0, 5.671, 2.005], [-2.005, 1.418, 2.005], [-2.005, 8.506, 4.01], [-4.01, 4.253, 4.01], [2.005, 2.835, 4.01], [-4.01, 9.924, 4.01], [-2.005, 2.835, 4.01], [0.0, 4.253, 4.01], [-4.01, 5.671, 6.015], [-2.005, 7.088, 6.015], [0.0, 0.0, 6.015], [-6.015, 7.088, 6.015], [0.0, 5.671, 6.015], [-2.005, 1.418, 6.015], [-4.015, 9.84, 7.939], [-4.041, 4.282, 7.99], [0.033, 4.277, 8.017], [-1.98, 8.5, 7.948], [-2.013, 2.875, 8.049], [-6.049, 8.435, 8.071], [-4.019, 5.576, 10.068], [-3.801, 10.507, 10.236], [-2.281, 7.349, 10.119], [0.392, 5.22, 10.275], [-2.248, 2.498, 10.521], [-6.294, 7.854, 10.532], [-1.893, 4.874, 11.333], [-0.41, 1.248, 11.581], [-5.885, 5.707, 11.604], [-0.298, 7.225, 11.559], [2.28, 4.365, 11.636], [-2.782, 8.863, 11.937], [-0.346, 3.497, 12.653], [-3.659, 6.331, 13.039], [-4.233, 3.884, 12.642], [1.79, 6.323, 13.313], [-4.62, 8.612, 13.587], [-3.594, 10.827, 13.849], [1.318, 3.946, 14.367], [0.103, 7.815, 14.39], [-1.325, 2.883, 14.686], [-5.385, 5.764, 14.764], [-2.053, 6.77, 14.76], [-2.069, 9.102, 15.711], [-3.359, 4.426, 15.798], [0.713, 1.452, 15.789], [-0.559, 5.261, 15.852], [2.107, 6.195, 15.866], [-4.696, 8.143, 15.927], [1.38, 3.919, 17.266], [-2.611, 6.715, 17.174], [-1.276, 2.953, 17.349], [-3.962, 10.481, 17.201], [-5.318, 5.741, 17.269], [0.097, 7.682, 17.233], [0.774, 1.544, 18.593], [-3.295, 4.404, 18.658], [2.099, 6.247, 18.657], [-4.587, 8.168, 18.662], [-1.877, 9.038, 18.59], [-0.593, 5.314, 18.65], [-3.8, 10.491, 19.934], [0.075, 7.655, 20.063], [1.407, 3.798, 20.072], [-5.294, 5.886, 20.019], [-2.581, 6.798, 19.978], [-1.31, 2.967, 20.094]]}}, {"contact_face": "(111)", "contact_strains_percent": [-0.8, -7.0], "area_angstrom2": 68.2, "formula": "As44Ga48Pt63", "electron_barrier_eV": 0.8, "hole_barrier_eV": 0.43, "interface_energy_J_per_m2": -1.36, "k_mesh": [4, 4, 1], "largest_force_eV_per_angstrom": 0.05, "relaxation_settled": true, "thickest_mixed_layer_angstrom": 8.2, "contact_atoms": 63, "contact_atoms_over_3.6_angstrom_from_the_semiconductors": 4, "structure_from_the_learned_potential": {"lattice_angstrom": [[4.01, 5.671, 0.0], [-8.019, 5.671, 0.0], [-1.291, -2.22, 43.481]], "species": ["Ga", "Ga", "Pt", "Ga", "Pt", "Pt", "Pt", "Pt", "Pt", "Pt", "As", "Pt", "Pt", "Ga", "Ga", "Pt", "Pt", "Pt", "Ga", "Pt", "Pt", "Ga", "Ga", "Pt", "Pt", "Pt", "As", "Pt", "As", "As", "Pt", "Pt", "Pt", "As", "As", "Ga", "As", "As", "As", "Ga", "Ga", "Ga", "As", "Ga", "Ga", "As", "As", "Ga", "As", "Ga", "As", "Ga", "As", "Ga", "As", "Ga", "As", "Ga", "As", "Ga", "As", "Ga", "As", "Ga", "As", "Ga", "As", "Ga", "As", "Ga", "As", "Ga", "As", "Ga", "As", "Ga", "As", "Ga", "As", "Ga", "As", "Ga", "As", "Ga", "As", "Ga", "As", "Ga", "As", "As", "As", "Ga", "Ga", "Ga", "As", "Ga", "As", "Ga", "Pt", "Pt", "As", "Ga", "As", "Pt", "As", "Pt", "Pt", "As", "Pt", "Ga", "Pt", "Ga", "As", "Pt", "Pt", "As", "Ga", "Pt", "Pt", "Pt", "Pt", "Pt", "Pt", "As", "Ga", "Pt", "Pt", "Ga", "Pt", "Pt", "Pt", "Ga", "Ga", "Pt", "Pt", "Pt", "Pt", "Pt", "Pt", "Pt", "Pt", "Pt", "Pt", "Pt", "Pt", "Pt", "Pt", "Pt", "Pt", "Pt", "Pt", "Pt", "Pt", "Pt", "Pt"], "cartesian_positions_angstrom": [[2.407, 6.424, -18.694], [-2.495, 6.766, -18.806], [-3.698, 10.373, -18.92], [-5.121, 8.35, -19.144], [0.769, 1.69, -18.398], [-2.494, 4.26, -18.403], [-0.991, 8.684, -18.163], [-0.095, 5.784, -18.226], [-4.824, 5.907, -18.549], [-3.635, 8.262, -17.051], [0.679, 3.739, -17.08], [1.395, 7.714, -16.653], [2.695, 4.956, -16.544], [-3.882, 4.412, -16.269], [-0.976, 7.036, -16.215], [-6.429, 5.091, -16.57], [-1.301, 4.448, -15.857], [0.112, 1.566, -15.695], [-5.393, 7.187, -15.665], [-2.945, 6.676, -14.779], [0.795, 5.806, -14.553], [-2.929, 9.224, -14.677], [-2.042, 2.184, -14.187], [-5.341, 9.341, -14.157], [-5.049, 4.906, -14.073], [0.06, 3.375, -13.493], [0.39, 0.962, -13.277], [-2.538, 4.388, -13.316], [-1.079, 6.391, -13.124], [-4.202, 7.745, -12.735], [2.538, 5.47, -12.152], [-1.934, 8.61, -11.921], [-5.71, 6.078, -11.667], [-3.555, 3.43, -11.413], [0.776, 3.944, -11.312], [-3.593, 10.334, -10.759], [1.759, 7.213, -10.368], [-6.8, 7.533, -10.06], [-2.13, 7.092, -9.977], [-3.991, 5.477, -10.034], [-0.118, 5.724, -9.814], [-1.985, 2.771, -8.087], [-3.977, 10.001, -8.188], [-5.922, 8.548, -8.021], [-2.064, 8.519, -7.974], [-4.02, 4.205, -7.964], [-0.0, 4.226, -7.917], [-4.01, 5.671, -6.015], [-2.005, 7.088, -6.015], [0.0, 0.0, -6.015], [-6.015, 7.088, -6.015], [0.0, 5.671, -6.015], [-2.005, 1.418, -6.015], [-2.005, 8.506, -4.01], [-4.01, 4.253, -4.01], [2.005, 2.835, -4.01], [-4.01, 9.924, -4.01], [-2.005, 2.835, -4.01], [0.0, 4.253, -4.01], [-4.01, 5.671, -2.005], [-2.005, 7.088, -2.005], [0.0, 0.0, -2.005], [-6.015, 7.088, -2.005], [0.0, 5.671, -2.005], [-2.005, 1.418, -2.005], [-2.005, 8.506, 0.0], [-4.01, 4.253, 0.0], [2.005, 2.835, 0.0], [-4.01, 9.924, 0.0], [-2.005, 2.835, 0.0], [0.0, 4.253, 0.0], [-4.01, 5.671, 2.005], [-2.005, 7.088, 2.005], [0.0, 0.0, 2.005], [-6.015, 7.088, 2.005], [0.0, 5.671, 2.005], [-2.005, 1.418, 2.005], [-2.005, 8.506, 4.01], [-4.01, 4.253, 4.01], [2.005, 2.835, 4.01], [-4.01, 9.924, 4.01], [-2.005, 2.835, 4.01], [0.0, 4.253, 4.01], [-4.01, 5.671, 6.015], [-2.005, 7.088, 6.015], [0.0, 0.0, 6.015], [-6.015, 7.088, 6.015], [0.0, 5.671, 6.015], [-2.005, 1.418, 6.015], [-4.047, 9.728, 7.731], [-0.019, 4.285, 7.992], [-6.104, 8.494, 7.976], [-1.971, 8.421, 8.077], [-1.914, 2.704, 8.164], [-3.998, 4.258, 8.221], [-4.116, 11.101, 9.624], [-6.328, 7.302, 10.157], [-0.211, 4.443, 10.447], [-0.915, 1.997, 10.338], [-5.802, 4.851, 10.514], [-2.654, 8.117, 10.39], [-3.319, 5.009, 10.688], [2.317, 4.858, 11.432], [-1.416, 6.367, 11.458], [1.002, 7.008, 11.49], [1.183, 2.882, 12.297], [-1.641, 3.73, 12.515], [-6.879, 4.894, 12.732], [3.456, 6.561, 12.978], [-1.242, 8.177, 13.28], [-4.348, 4.898, 12.982], [0.266, 4.822, 13.947], [-4.993, 7.449, 13.566], [0.953, 7.194, 13.963], [-3.31, 8.912, 14.469], [-2.533, 4.742, 14.577], [-0.707, 2.165, 15.145], [1.616, 3.073, 15.147], [-6.121, 5.769, 15.037], [-1.524, 6.772, 15.391], [3.21, 5.364, 15.569], [-2.736, 3.086, 16.364], [0.675, 5.73, 16.465], [-3.245, 7.962, 16.755], [-4.786, 4.524, 16.832], [-0.205, 1.752, 17.563], [-5.416, 7.084, 17.373], [-0.787, 4.205, 17.808], [-0.904, 7.867, 17.841], [-2.802, 5.685, 17.779], [-3.173, 10.314, 17.519], [2.111, 3.928, 17.545], [1.524, 6.94, 18.497], [0.854, 3.27, 19.726], [0.575, 5.759, 20.668], [-1.975, 6.851, 20.194], [-4.507, 7.943, 19.788], [-1.178, 1.701, 20.681], [-3.766, 2.707, 20.214], [-2.286, 9.426, 19.86], [-4.961, 10.554, 19.643], [-1.64, 4.281, 20.202], [-4.166, 5.318, 20.058], [-6.703, 6.346, 19.756], [2.018, 3.885, 22.23], [1.748, 6.314, 23.315], [-0.897, 7.409, 22.696], [-3.406, 8.501, 22.356], [-0.013, 2.245, 23.176], [-2.639, 3.214, 22.686], [-5.222, 4.349, 22.411], [-7.819, 5.44, 22.209], [-0.54, 4.838, 22.96], [-3.039, 5.888, 22.639], [-5.576, 6.966, 22.143]]}, "structure_relaxed_in_r2scan": {"lattice_angstrom": [[4.01, 5.671, 0.0], [-8.019, 5.671, 0.0], [-1.192, -2.355, 43.474]], "species": ["Ga", "Ga", "Pt", "Ga", "Pt", "Pt", "Pt", "Pt", "Pt", "Pt", "As", "Pt", "Pt", "Ga", "Ga", "Pt", "Pt", "Pt", "Ga", "Pt", "Pt", "Ga", "Ga", "Pt", "Pt", "Pt", "As", "Pt", "As", "As", "Pt", "Pt", "Pt", "As", "As", "Ga", "As", "As", "As", "Ga", "Ga", "Ga", "As", "Ga", "Ga", "As", "As", "Ga", "As", "Ga", "As", "Ga", "As", "Ga", "As", "Ga", "As", "Ga", "As", "Ga", "As", "Ga", "As", "Ga", "As", "Ga", "As", "Ga", "As", "Ga", "As", "Ga", "As", "Ga", "As", "Ga", "As", "Ga", "As", "Ga", "As", "Ga", "As", "Ga", "As", "Ga", "As", "Ga", "As", "As", "As", "Ga", "Ga", "Ga", "As", "Ga", "As", "Ga", "Pt", "Pt", "As", "Ga", "As", "Pt", "As", "Pt", "Pt", "As", "Pt", "Ga", "Pt", "Ga", "As", "Pt", "Pt", "As", "Ga", "Pt", "Pt", "Pt", "Pt", "Pt", "Pt", "As", "Ga", "Pt", "Pt", "Ga", "Pt", "Pt", "Pt", "Ga", "Ga", "Pt", "Pt", "Pt", "Pt", "Pt", "Pt", "Pt", "Pt", "Pt", "Pt", "Pt", "Pt", "Pt", "Pt", "Pt", "Pt", "Pt", "Pt", "Pt", "Pt", "Pt", "Pt"], "cartesian_positions_angstrom": [[2.406, 6.378, -18.731], [-2.49, 6.793, -18.819], [-3.69, 10.412, -18.923], [-5.181, 8.405, -19.19], [0.748, 1.696, -18.394], [-2.559, 4.278, -18.384], [-1.021, 8.713, -18.143], [-0.12, 5.73, -18.221], [-4.829, 5.973, -18.542], [-3.697, 8.256, -17.055], [0.708, 3.723, -17.062], [1.396, 7.677, -16.681], [2.703, 4.959, -16.557], [-3.885, 4.358, -16.195], [-0.956, 7.007, -16.223], [-6.429, 5.041, -16.623], [-1.305, 4.427, -15.889], [0.153, 1.544, -15.719], [-5.378, 7.117, -15.651], [-2.902, 6.704, -14.761], [0.796, 5.745, -14.549], [-2.902, 9.228, -14.69], [-2.037, 2.128, -14.211], [-5.307, 9.349, -14.154], [-5.109, 5.026, -14.075], [0.063, 3.303, -13.539], [0.429, 0.903, -13.308], [-2.576, 4.346, -13.374], [-1.08, 6.296, -13.111], [-4.202, 7.748, -12.743], [2.553, 5.465, -12.153], [-1.988, 8.632, -11.914], [-5.681, 6.053, -11.634], [-3.59, 3.408, -11.458], [0.773, 3.916, -11.354], [-3.6, 10.365, -10.702], [1.749, 7.204, -10.389], [-6.791, 7.534, -10.056], [-2.122, 7.111, -9.974], [-3.946, 5.47, -10.022], [-0.119, 5.711, -9.853], [-1.988, 2.75, -8.103], [-3.98, 10.011, -8.157], [-5.937, 8.557, -8.014], [-2.063, 8.523, -7.967], [-4.016, 4.196, -7.954], [-0.017, 4.234, -7.922], [-4.01, 5.671, -6.015], [-2.005, 7.088, -6.015], [0.0, 0.0, -6.015], [-6.015, 7.088, -6.015], [0.0, 5.671, -6.015], [-2.005, 1.418, -6.015], [-2.005, 8.506, -4.01], [-4.01, 4.253, -4.01], [2.005, 2.835, -4.01], [-4.01, 9.924, -4.01], [-2.005, 2.835, -4.01], [0.0, 4.253, -4.01], [-4.01, 5.671, -2.005], [-2.005, 7.088, -2.005], [0.0, 0.0, -2.005], [-6.015, 7.088, -2.005], [0.0, 5.671, -2.005], [-2.005, 1.418, -2.005], [-2.005, 8.506, 0.0], [-4.01, 4.253, 0.0], [2.005, 2.835, 0.0], [-4.01, 9.924, 0.0], [-2.005, 2.835, 0.0], [0.0, 4.253, 0.0], [-4.01, 5.671, 2.005], [-2.005, 7.088, 2.005], [0.0, 0.0, 2.005], [-6.015, 7.088, 2.005], [0.0, 5.671, 2.005], [-2.005, 1.418, 2.005], [-2.005, 8.506, 4.01], [-4.01, 4.253, 4.01], [2.005, 2.835, 4.01], [-4.01, 9.924, 4.01], [-2.005, 2.835, 4.01], [0.0, 4.253, 4.01], [-4.01, 5.671, 6.015], [-2.005, 7.088, 6.015], [0.0, 0.0, 6.015], [-6.015, 7.088, 6.015], [0.0, 5.671, 6.015], [-2.005, 1.418, 6.015], [-4.068, 9.714, 7.703], [-0.017, 4.282, 7.994], [-6.122, 8.463, 8.002], [-1.947, 8.467, 8.042], [-1.914, 2.685, 8.178], [-3.978, 4.264, 8.217], [-4.15, 11.086, 9.602], [-6.336, 7.276, 10.198], [-0.157, 4.459, 10.44], [-0.9, 1.988, 10.358], [-5.849, 4.843, 10.548], [-2.723, 8.171, 10.334], [-3.387, 5.07, 10.746], [2.301, 4.854, 11.417], [-1.402, 6.439, 11.259], [1.018, 7.054, 11.534], [1.138, 2.866, 12.33], [-1.708, 3.812, 12.405], [-6.885, 4.9, 12.793], [3.4, 6.5, 13.04], [-1.327, 8.016, 13.241], [-4.377, 4.802, 13.037], [0.268, 4.839, 13.962], [-5.026, 7.426, 13.594], [0.954, 7.245, 13.994], [-3.301, 8.867, 14.443], [-2.527, 4.694, 14.566], [-0.656, 2.068, 15.213], [1.602, 3.1, 15.165], [-6.084, 5.723, 15.097], [-1.508, 6.702, 15.414], [3.291, 5.291, 15.676], [-2.663, 3.068, 16.37], [0.7, 5.714, 16.45], [-3.207, 7.944, 16.744], [-4.685, 4.568, 16.843], [-0.26, 1.655, 17.644], [-5.384, 7.12, 17.396], [-0.75, 4.145, 17.798], [-0.897, 7.941, 17.849], [-2.716, 5.688, 17.851], [-3.061, 10.235, 17.613], [2.12, 3.927, 17.559], [1.416, 6.931, 18.549], [0.829, 3.358, 19.698], [0.591, 5.824, 20.8], [-1.993, 6.942, 20.214], [-4.543, 8.05, 19.812], [-1.191, 1.783, 20.66], [-3.771, 2.781, 20.243], [-2.301, 9.504, 20.006], [-4.997, 10.67, 19.593], [-1.633, 4.371, 20.176], [-4.169, 5.419, 20.097], [-6.702, 6.42, 19.73], [2.078, 3.875, 22.161], [1.868, 6.273, 23.379], [-0.813, 7.396, 22.694], [-3.332, 8.48, 22.411], [0.061, 2.216, 23.095], [-2.549, 3.169, 22.68], [-5.144, 4.342, 22.448], [-7.769, 5.424, 22.108], [-0.469, 4.827, 23.076], [-2.948, 5.844, 22.64], [-5.508, 6.954, 22.145]]}}, {"contact_face": "(111)", "contact_strains_percent": [-0.8, -7.0], "area_angstrom2": 68.2, "formula": "As42Ga42Pt66", "electron_barrier_eV": 0.68, "hole_barrier_eV": 0.55, "interface_energy_J_per_m2": -1.23, "depth_of_the_deepest_atom_whose_bonding_differs_from_the_bulks_angstrom": 3.5, "k_mesh": [4, 4, 1], "largest_force_eV_per_angstrom": 0.101, "relaxation_settled": true, "thickest_mixed_layer_angstrom": 8.6, "contact_atoms": 66, "contact_atoms_over_3.6_angstrom_from_the_semiconductors": 11, "structure_from_the_learned_potential": {"lattice_angstrom": [[4.01, 5.671, 0.0], [-8.019, 5.671, 0.0], [-2.865, -2.204, 42.045]], "species": ["Ga", "Pt", "Pt", "Pt", "Pt", "Pt", "Pt", "Pt", "As", "As", "Ga", "Pt", "Ga", "As", "Pt", "Pt", "Pt", "Pt", "Pt", "Pt", "Ga", "Pt", "Pt", "Ga", "Pt", "Ga", "Pt", "As", "As", "As", "Pt", "Pt", "Pt", "Pt", "Ga", "Ga", "Ga", "As", "As", "As", "Ga", "As", "Ga", "As", "Ga", "As", "Ga", "As", "Ga", "As", "Ga", "As", "Ga", "As", "Ga", "As", "Ga", "As", "Ga", "As", "Ga", "As", "Ga", "As", "Ga", "As", "Ga", "As", "Ga", "As", "Ga", "As", "Ga", "As", "Ga", "As", "Ga", "As", "Ga", "As", "Ga", "As", "As", "As", "Ga", "Ga", "Ga", "As", "As", "Ga", "As", "Pt", "Ga", "As", "Pt", "As", "Pt", "Pt", "Ga", "Pt", "Pt", "Ga", "As", "Ga", "Pt", "As", "Pt", "Pt", "As", "Pt", "Pt", "Pt", "Ga", "Pt", "Ga", "As", "Pt", "Pt", "As", "Pt", "Pt", "Pt", "Pt", "Pt", "Pt", "Pt", "Ga", "Ga", "Pt", "Pt", "Pt", "Pt", "Pt", "Pt", "Pt", "Pt", "Pt", "Pt", "Pt", "Pt", "Pt", "Pt", "Pt", "Pt", "Pt", "Pt", "Pt", "Pt", "Pt", "Pt"], "cartesian_positions_angstrom": [[-2.157, 8.674, -16.799], [0.044, 5.264, -16.4], [-6.01, 5.472, -16.631], [-4.529, 7.884, -16.275], [0.74, 2.303, -16.165], [2.722, 6.08, -16.138], [-2.448, 6.191, -16.418], [-3.735, 3.59, -16.338], [0.75, 7.197, -15.153], [-0.599, 3.696, -14.764], [-4.624, 9.764, -14.759], [-7.172, 6.104, -14.235], [-4.931, 4.946, -14.492], [-2.365, 6.373, -14.038], [-4.562, 7.33, -13.57], [-2.77, 3.929, -13.586], [2.029, 6.069, -13.389], [1.275, 3.317, -13.345], [-0.43, 7.383, -12.844], [-4.067, 10.061, -12.262], [0.202, 1.445, -12.048], [-1.283, 9.968, -12.081], [-0.579, 4.777, -11.843], [-2.809, 7.981, -11.743], [1.936, 7.721, -11.235], [-3.003, 4.34, -11.12], [-5.486, 7.902, -10.996], [1.743, 4.657, -11.072], [-5.956, 5.666, -10.151], [-1.031, 6.302, -9.981], [3.544, 5.87, -9.805], [-3.477, 6.519, -9.763], [0.177, 2.97, -9.607], [-0.032, 8.41, -9.334], [-1.851, 1.836, -8.532], [-5.894, 8.278, -8.216], [-2.241, 8.314, -8.168], [-3.284, 4.669, -8.117], [-0.71, 4.62, -8.132], [-4.117, 9.933, -8.007], [-4.01, 5.671, -6.015], [-2.005, 7.088, -6.015], [0.0, 0.0, -6.015], [-6.015, 7.088, -6.015], [0.0, 5.671, -6.015], [-2.005, 1.418, -6.015], [-2.005, 8.506, -4.01], [-4.01, 4.253, -4.01], [2.005, 2.835, -4.01], [-4.01, 9.924, -4.01], [-2.005, 2.835, -4.01], [0.0, 4.253, -4.01], [-4.01, 5.671, -2.005], [-2.005, 7.088, -2.005], [0.0, 0.0, -2.005], [-6.015, 7.088, -2.005], [0.0, 5.671, -2.005], [-2.005, 1.418, -2.005], [-2.005, 8.506, 0.0], [-4.01, 4.253, 0.0], [2.005, 2.835, 0.0], [-4.01, 9.924, 0.0], [-2.005, 2.835, 0.0], [0.0, 4.253, 0.0], [-4.01, 5.671, 2.005], [-2.005, 7.088, 2.005], [0.0, 0.0, 2.005], [-6.015, 7.088, 2.005], [0.0, 5.671, 2.005], [-2.005, 1.418, 2.005], [-2.005, 8.506, 4.01], [-4.01, 4.253, 4.01], [2.005, 2.835, 4.01], [-4.01, 9.924, 4.01], [-2.005, 2.835, 4.01], [0.0, 4.253, 4.01], [-4.01, 5.671, 6.015], [-2.005, 7.088, 6.015], [0.0, 0.0, 6.015], [-6.015, 7.088, 6.015], [0.0, 5.671, 6.015], [-2.005, 1.418, 6.015], [-4.03, 9.827, 8.01], [-4.031, 4.315, 7.964], [-6.076, 8.492, 7.98], [-2.004, 2.954, 7.949], [-1.963, 8.496, 7.99], [0.047, 4.352, 8.177], [-6.582, 7.164, 10.049], [-4.311, 11.017, 10.116], [1.098, 7.488, 10.01], [1.059, 5.176, 10.379], [-4.029, 4.998, 10.301], [-1.479, 7.648, 10.272], [-1.788, 5.425, 11.285], [-1.513, 3.097, 11.699], [-2.235, 9.629, 11.376], [0.987, 2.918, 11.956], [0.411, 5.329, 12.84], [2.901, 5.147, 12.433], [-5.183, 6.393, 11.952], [-4.256, 8.556, 12.414], [-3.153, 5.786, 13.377], [-1.641, 8.841, 13.645], [-1.02, 2.599, 13.978], [-7.354, 6.459, 13.466], [-1.054, 6.581, 14.367], [1.444, 3.905, 14.685], [0.927, 7.71, 15.004], [-3.839, 9.731, 14.659], [-5.332, 5.438, 14.63], [-2.823, 4.402, 15.401], [-0.393, 4.411, 16.241], [0.603, 1.38, 15.834], [2.775, 5.373, 16.384], [-3.406, 8.185, 16.465], [-1.826, 6.441, 17.023], [-1.83, 2.268, 17.049], [-4.995, 4.944, 16.992], [-7.036, 5.862, 18.166], [-0.372, 4.828, 18.726], [-6.321, 8.954, 17.522], [-3.132, 4.245, 18.442], [-4.468, 6.966, 18.243], [-2.085, 8.881, 18.353], [2.32, 5.772, 18.758], [-0.175, 2.299, 19.0], [0.122, 7.392, 18.54], [-5.407, 9.8, 20.754], [-6.139, 7.24, 20.489], [-6.875, 4.657, 20.617], [0.761, 6.221, 21.012], [0.089, 3.623, 21.2], [-0.647, 1.034, 21.177], [-1.021, 8.278, 20.787], [-1.786, 5.721, 20.853], [-2.482, 3.151, 20.902], [-3.56, 7.793, 20.64], [-4.318, 5.208, 20.704], [1.054, 4.542, 23.589], [-7.672, 7.61, 23.742], [-4.419, 10.683, 23.316], [-0.782, 6.587, 23.503], [-1.508, 4.017, 23.484], [-2.228, 1.44, 23.47], [-2.614, 8.623, 23.315], [-3.298, 6.046, 23.226], [-4.061, 3.462, 23.229], [-5.204, 8.102, 22.898], [-5.879, 5.516, 23.065]]}, "structure_relaxed_in_r2scan": {"lattice_angstrom": [[4.01, 5.671, 0.0], [-8.019, 5.671, 0.0], [-2.657, -2.284, 41.977]], "species": ["Ga", "Pt", "Pt", "Pt", "Pt", "Pt", "Pt", "Pt", "As", "As", "Ga", "Pt", "Ga", "As", "Pt", "Pt", "Pt", "Pt", "Pt", "Pt", "Ga", "Pt", "Pt", "Ga", "Pt", "Ga", "Pt", "As", "As", "As", "Pt", "Pt", "Pt", "Pt", "Ga", "Ga", "Ga", "As", "As", "As", "Ga", "As", "Ga", "As", "Ga", "As", "Ga", "As", "Ga", "As", "Ga", "As", "Ga", "As", "Ga", "As", "Ga", "As", "Ga", "As", "Ga", "As", "Ga", "As", "Ga", "As", "Ga", "As", "Ga", "As", "Ga", "As", "Ga", "As", "Ga", "As", "Ga", "As", "Ga", "As", "Ga", "As", "As", "As", "Ga", "Ga", "Ga", "As", "As", "Ga", "As", "Pt", "Ga", "As", "Pt", "As", "Pt", "Pt", "Ga", "Pt", "Pt", "Ga", "As", "Ga", "Pt", "As", "Pt", "Pt", "As", "Pt", "Pt", "Pt", "Ga", "Pt", "Ga", "As", "Pt", "Pt", "As", "Pt", "Pt", "Pt", "Pt", "Pt", "Pt", "Pt", "Ga", "Ga", "Pt", "Pt", "Pt", "Pt", "Pt", "Pt", "Pt", "Pt", "Pt", "Pt", "Pt", "Pt", "Pt", "Pt", "Pt", "Pt", "Pt", "Pt", "Pt", "Pt", "Pt", "Pt"], "cartesian_positions_angstrom": [[-2.184, 8.828, -16.761], [-0.02, 5.446, -16.42], [-5.713, 5.609, -16.563], [-4.586, 8.12, -16.388], [0.678, 2.279, -16.193], [2.63, 6.035, -16.139], [-2.522, 6.364, -16.404], [-3.718, 3.618, -16.304], [0.771, 7.275, -15.065], [-0.568, 3.805, -14.841], [-4.644, 9.798, -14.682], [-7.189, 6.102, -14.303], [-5.002, 4.867, -14.325], [-2.352, 6.426, -14.044], [-4.562, 7.358, -13.656], [-2.697, 3.981, -13.635], [1.974, 5.971, -13.365], [1.217, 3.233, -13.404], [-0.428, 7.374, -12.804], [-4.027, 10.087, -12.247], [0.137, 1.403, -12.09], [-1.259, 9.927, -11.932], [-0.537, 4.74, -11.869], [-2.865, 7.971, -11.748], [1.885, 7.61, -11.211], [-2.93, 4.258, -11.158], [-5.523, 7.84, -11.097], [1.763, 4.592, -10.993], [-5.946, 5.658, -10.069], [-1.041, 6.274, -10.015], [3.562, 5.817, -9.777], [-3.497, 6.487, -9.763], [0.241, 2.921, -9.592], [-0.028, 8.393, -9.336], [-1.83, 1.815, -8.549], [-5.798, 8.197, -8.266], [-2.216, 8.283, -8.172], [-3.291, 4.646, -8.108], [-0.708, 4.586, -8.142], [-4.073, 9.909, -7.981], [-4.01, 5.671, -6.015], [-2.005, 7.088, -6.015], [0.0, 0.0, -6.015], [-6.015, 7.088, -6.015], [0.0, 5.671, -6.015], [-2.005, 1.418, -6.015], [-2.005, 8.506, -4.01], [-4.01, 4.253, -4.01], [2.005, 2.835, -4.01], [-4.01, 9.924, -4.01], [-2.005, 2.835, -4.01], [0.0, 4.253, -4.01], [-4.01, 5.671, -2.005], [-2.005, 7.088, -2.005], [0.0, 0.0, -2.005], [-6.015, 7.088, -2.005], [0.0, 5.671, -2.005], [-2.005, 1.418, -2.005], [-2.005, 8.506, 0.0], [-4.01, 4.253, 0.0], [2.005, 2.835, 0.0], [-4.01, 9.924, 0.0], [-2.005, 2.835, 0.0], [0.0, 4.253, 0.0], [-4.01, 5.671, 2.005], [-2.005, 7.088, 2.005], [0.0, 0.0, 2.005], [-6.015, 7.088, 2.005], [0.0, 5.671, 2.005], [-2.005, 1.418, 2.005], [-2.005, 8.506, 4.01], [-4.01, 4.253, 4.01], [2.005, 2.835, 4.01], [-4.01, 9.924, 4.01], [-2.005, 2.835, 4.01], [0.0, 4.253, 4.01], [-4.01, 5.671, 6.015], [-2.005, 7.088, 6.015], [0.0, 0.0, 6.015], [-6.015, 7.088, 6.015], [0.0, 5.671, 6.015], [-2.005, 1.418, 6.015], [-4.016, 9.825, 8.005], [-4.011, 4.302, 7.948], [-6.069, 8.5, 7.981], [-1.967, 2.942, 7.976], [-1.947, 8.489, 7.997], [0.057, 4.371, 8.16], [-6.621, 7.183, 10.039], [-4.243, 10.996, 10.165], [1.17, 7.46, 10.018], [1.173, 5.123, 10.32], [-4.063, 5.047, 10.271], [-1.429, 7.582, 10.259], [-1.926, 5.464, 11.448], [-1.596, 3.116, 11.763], [-2.165, 9.595, 11.313], [0.878, 2.915, 11.946], [0.395, 5.335, 12.77], [2.871, 5.109, 12.467], [-5.221, 6.411, 11.952], [-4.229, 8.545, 12.37], [-3.284, 5.784, 13.485], [-1.757, 8.78, 13.62], [-1.086, 2.555, 14.023], [-7.366, 6.423, 13.427], [-1.112, 6.528, 14.3], [1.373, 3.873, 14.613], [0.823, 7.696, 15.004], [-3.905, 9.67, 14.696], [-5.389, 5.324, 14.684], [-2.866, 4.37, 15.48], [-0.439, 4.398, 16.25], [0.64, 1.326, 15.794], [2.765, 5.375, 16.358], [-3.455, 8.172, 16.506], [-1.775, 6.501, 16.988], [-1.87, 2.192, 17.031], [-4.98, 4.889, 17.061], [-7.064, 5.877, 18.176], [-0.339, 4.888, 18.732], [-6.371, 8.982, 17.384], [-3.052, 4.284, 18.474], [-4.527, 6.962, 18.281], [-2.176, 8.893, 18.385], [2.324, 5.706, 18.754], [-0.144, 2.328, 18.951], [0.11, 7.458, 18.592], [-5.418, 9.809, 20.807], [-6.139, 7.252, 20.544], [-6.886, 4.669, 20.652], [0.753, 6.218, 21.008], [0.072, 3.619, 21.126], [-0.659, 1.034, 21.091], [-1.057, 8.28, 20.785], [-1.789, 5.712, 20.847], [-2.509, 3.134, 20.888], [-3.583, 7.807, 20.64], [-4.331, 5.227, 20.686], [1.076, 4.548, 23.528], [-7.665, 7.638, 23.556], [-4.409, 10.705, 23.274], [-0.742, 6.598, 23.442], [-1.47, 4.056, 23.375], [-2.202, 1.456, 23.424], [-2.573, 8.648, 23.271], [-3.269, 6.084, 23.174], [-4.021, 3.489, 23.18], [-5.17, 8.124, 22.962], [-5.852, 5.545, 23.064]]}}, {"contact_face": "(100)", "contact_strains_percent": [1.8, -4.0], "area_angstrom2": 90.9, "formula": "As50Ga53Pt85", "electron_barrier_eV": 0.59, "hole_barrier_eV": 0.63, "interface_energy_J_per_m2": -0.34, "k_mesh": [4, 2, 1], "largest_force_eV_per_angstrom": 0.088, "relaxation_settled": true, "thickest_mixed_layer_angstrom": 2.7, "contact_atoms": 85, "contact_atoms_over_3.6_angstrom_from_the_semiconductors": 39, "structure_from_the_learned_potential": {"lattice_angstrom": [[8.019, 0.0, 0.0], [0.0, 11.341, 0.0], [3.973, -2.014, 39.481]], "species": ["Pt", "Pt", "Pt", "Pt", "Pt", "Pt", "Pt", "Pt", "Pt", "Pt", "Pt", "Pt", "As", "Ga", "Ga", "Pt", "Ga", "Ga", "Pt", "Pt", "Pt", "As", "Pt", "Pt", "Pt", "Pt", "Pt", "Pt", "Pt", "As", "Pt", "As", "As", "Ga", "Ga", "As", "As", "Ga", "Ga", "Ga", "Ga", "Ga", "Ga", "As", "As", "As", "As", "Ga", "As", "Ga", "As", "Ga", "As", "Ga", "As", "Ga", "As", "Ga", "As", "Ga", "As", "Ga", "As", "Ga", "As", "Ga", "As", "Ga", "As", "Ga", "As", "Ga", "As", "Ga", "As", "Ga", "As", "Ga", "As", "Ga", "As", "Ga", "As", "Ga", "As", "Ga", "As", "Ga", "As", "Ga", "As", "Ga", "As", "Ga", "As", "Ga", "As", "Ga", "As", "Ga", "As", "Ga", "As", "As", "As", "As", "As", "Ga", "Ga", "Ga", "Ga", "Ga", "Ga", "As", "Ga", "Ga", "As", "As", "As", "Pt", "As", "Ga", "Pt", "Ga", "Pt", "As", "Pt", "As", "Pt", "Pt", "Pt", "Pt", "Pt", "Pt", "Pt", "Pt", "Pt", "Ga", "Ga", "Ga", "Pt", "Pt", "Pt", "Pt", "Pt", "Pt", "Pt", "Pt", "Pt", "Pt", "Pt", "Pt", "Pt", "Pt", "Pt", "Pt", "Pt", "Pt", "Pt", "Pt", "Pt", "Pt", "Pt", "Pt", "Pt", "Pt", "Pt", "Pt", "Pt", "Pt", "Pt", "Pt", "Pt", "Pt", "Pt", "Pt", "Pt", "Pt", "Pt", "Pt", "Pt", "Pt", "Pt", "Pt", "Pt", "Pt", "Pt", "Pt"], "cartesian_positions_angstrom": [[2.687, 9.695, -15.505], [4.667, 7.705, -15.607], [6.696, 9.645, -15.478], [2.72, 5.844, -15.479], [0.693, 7.704, -15.365], [0.625, 4.13, -15.288], [2.692, 2.183, -15.425], [4.735, 0.267, -15.396], [0.668, 0.265, -15.416], [4.678, 4.039, -15.288], [6.654, 5.96, -15.146], [6.684, 2.16, -14.963], [0.88, 2.236, -13.801], [2.673, 7.782, -13.736], [4.526, 2.209, -13.622], [4.678, 9.421, -13.572], [6.777, 7.9, -13.557], [6.626, 11.34, -13.536], [0.624, 9.653, -13.44], [2.873, 0.243, -13.352], [1.399, 5.682, -13.115], [5.311, 5.198, -13.281], [7.207, 4.034, -12.391], [0.651, 0.559, -11.868], [1.647, 3.344, -11.617], [3.831, 6.396, -11.71], [2.546, 9.469, -11.557], [8.058, 7.546, -11.413], [3.948, 1.938, -11.285], [4.996, 9.389, -11.249], [6.104, 0.188, -11.034], [6.21, 2.571, -10.697], [5.858, 7.291, -10.358], [8.045, 9.909, -10.586], [0.377, 5.228, -10.547], [2.217, 7.462, -10.164], [1.77, 1.542, -9.914], [3.6, 4.32, -10.505], [3.635, 11.158, -9.942], [6.093, 2.942, -8.095], [6.002, 8.437, -8.037], [2.021, 8.516, -7.928], [1.947, 2.944, -7.874], [0.034, 4.43, -8.117], [8.007, 9.853, -8.089], [4.01, 4.246, -8.057], [4.018, 9.908, -7.91], [0.0, 0.0, -6.015], [6.015, 7.088, -6.015], [0.0, 5.671, -6.015], [6.015, 1.418, -6.015], [4.01, 0.0, -6.015], [2.005, 7.088, -6.015], [4.01, 5.671, -6.015], [2.005, 1.418, -6.015], [2.005, 2.835, -4.01], [0.0, 9.924, -4.01], [2.005, 8.506, -4.01], [0.0, 4.253, -4.01], [6.015, 2.835, -4.01], [4.01, 9.924, -4.01], [6.015, 8.506, -4.01], [4.01, 4.253, -4.01], [4.01, 5.671, -2.005], [2.005, 1.418, -2.005], [4.01, 11.341, -2.005], [2.005, 7.088, -2.005], [8.019, 5.671, -2.005], [6.015, 1.418, -2.005], [8.019, 11.341, -2.005], [6.015, 7.088, -2.005], [6.015, 8.506, 0.0], [4.01, 4.253, 0.0], [6.015, 2.835, 0.0], [4.01, 9.924, 0.0], [2.005, 8.506, 0.0], [0.0, 4.253, 0.0], [2.005, 2.835, 0.0], [0.0, 9.924, 0.0], [0.0, 0.0, 2.005], [6.015, 7.088, 2.005], [0.0, 5.671, 2.005], [6.015, 1.418, 2.005], [4.01, 0.0, 2.005], [2.005, 7.088, 2.005], [4.01, 5.671, 2.005], [2.005, 1.418, 2.005], [2.005, 2.835, 4.01], [0.0, 9.924, 4.01], [2.005, 8.506, 4.01], [0.0, 4.253, 4.01], [6.015, 2.835, 4.01], [4.01, 9.924, 4.01], [6.015, 8.506, 4.01], [4.01, 4.253, 4.01], [4.01, 5.671, 6.015], [2.005, 1.418, 6.015], [4.01, 0.0, 6.015], [2.005, 7.088, 6.015], [0.0, 5.671, 6.015], [6.015, 1.418, 6.015], [0.0, 0.0, 6.015], [6.015, 7.088, 6.015], [0.034, 4.193, 7.969], [4.008, 4.242, 8.041], [3.981, 9.936, 8.047], [8.019, 9.983, 8.077], [6.011, 8.592, 7.973], [1.959, 8.507, 7.98], [2.04, 2.79, 8.018], [6.019, 2.813, 8.078], [0.086, 5.856, 9.713], [3.876, 5.776, 9.947], [6.018, 7.085, 9.89], [4.061, 11.241, 10.149], [0.089, 11.308, 10.2], [2.078, 1.462, 10.106], [6.005, 1.454, 10.21], [2.053, 7.416, 10.182], [1.597, 5.497, 11.751], [7.29, 4.441, 11.862], [2.51, 3.189, 11.886], [7.756, 2.006, 11.945], [6.426, 7.573, 12.205], [4.296, 5.24, 12.345], [0.623, 9.76, 12.256], [4.858, 2.364, 12.307], [4.38, 9.822, 12.311], [0.52, 7.618, 13.593], [6.57, 9.644, 13.664], [4.506, 7.641, 13.788], [0.707, 3.835, 13.802], [6.55, 5.675, 13.832], [2.523, 9.519, 13.826], [0.617, 11.535, 13.887], [4.628, 11.514, 13.982], [2.669, 1.951, 14.029], [2.501, 5.96, 14.09], [6.664, 1.824, 14.184], [4.6, 3.797, 14.349], [0.544, 5.794, 15.808], [6.617, 3.818, 15.88], [4.585, 9.53, 15.894], [0.546, 9.521, 15.852], [2.586, 3.957, 15.932], [4.59, 5.811, 15.909], [0.63, 2.016, 15.952], [6.582, 7.662, 15.896], [2.558, 7.698, 15.931], [6.61, 11.388, 15.988], [4.592, 1.95, 16.081], [2.568, 11.395, 16.037], [6.584, 5.789, 17.954], [2.575, 5.791, 17.943], [0.562, 7.656, 17.893], [6.6, 9.509, 17.993], [4.582, 7.695, 17.967], [2.557, 9.544, 18.019], [0.568, 11.414, 17.964], [6.599, 1.992, 17.987], [4.59, 11.369, 18.025], [2.582, 1.987, 18.044], [0.574, 3.909, 17.955], [4.591, 3.918, 17.995], [6.596, 7.671, 20.003], [2.592, 7.661, 19.975], [0.596, 9.559, 20.011], [6.601, 11.446, 19.983], [4.587, 9.556, 20.061], [2.591, 11.458, 20.056], [0.587, 1.978, 20.002], [6.59, 3.881, 19.969], [4.584, 1.99, 20.041], [2.592, 3.87, 19.998], [0.584, 5.78, 19.941], [4.591, 5.78, 20.006], [6.646, 9.597, 21.985], [2.608, 9.621, 22.055], [0.638, 11.501, 22.088], [6.604, 1.978, 21.996], [4.585, 11.485, 22.09], [2.617, 1.998, 22.15], [0.61, 3.832, 21.979], [6.61, 5.766, 21.954], [4.58, 3.873, 22.077], [2.62, 5.727, 21.971], [0.642, 7.682, 21.971], [4.603, 7.662, 22.048]]}, "structure_relaxed_in_r2scan": {"lattice_angstrom": [[8.019, 0.0, 0.0], [0.0, 11.341, 0.0], [3.944, -2.0, 39.451]], "species": ["Pt", "Pt", "Pt", "Pt", "Pt", "Pt", "Pt", "Pt", "Pt", "Pt", "Pt", "Pt", "As", "Ga", "Ga", "Pt", "Ga", "Ga", "Pt", "Pt", "Pt", "As", "Pt", "Pt", "Pt", "Pt", "Pt", "Pt", "Pt", "As", "Pt", "As", "As", "Ga", "Ga", "As", "As", "Ga", "Ga", "Ga", "Ga", "Ga", "Ga", "As", "As", "As", "As", "Ga", "As", "Ga", "As", "Ga", "As", "Ga", "As", "Ga", "As", "Ga", "As", "Ga", "As", "Ga", "As", "Ga", "As", "Ga", "As", "Ga", "As", "Ga", "As", "Ga", "As", "Ga", "As", "Ga", "As", "Ga", "As", "Ga", "As", "Ga", "As", "Ga", "As", "Ga", "As", "Ga", "As", "Ga", "As", "Ga", "As", "Ga", "As", "Ga", "As", "Ga", "As", "Ga", "As", "Ga", "As", "As", "As", "As", "As", "Ga", "Ga", "Ga", "Ga", "Ga", "Ga", "As", "Ga", "Ga", "As", "As", "As", "Pt", "As", "Ga", "Pt", "Ga", "Pt", "As", "Pt", "As", "Pt", "Pt", "Pt", "Pt", "Pt", "Pt", "Pt", "Pt", "Pt", "Ga", "Ga", "Ga", "Pt", "Pt", "Pt", "Pt", "Pt", "Pt", "Pt", "Pt", "Pt", "Pt", "Pt", "Pt", "Pt", "Pt", "Pt", "Pt", "Pt", "Pt", "Pt", "Pt", "Pt", "Pt", "Pt", "Pt", "Pt", "Pt", "Pt", "Pt", "Pt", "Pt", "Pt", "Pt", "Pt", "Pt", "Pt", "Pt", "Pt", "Pt", "Pt", "Pt", "Pt", "Pt", "Pt", "Pt", "Pt", "Pt", "Pt", "Pt"], "cartesian_positions_angstrom": [[2.698, 9.668, -15.521], [4.694, 7.676, -15.562], [6.713, 9.649, -15.501], [2.722, 5.824, -15.475], [0.695, 7.698, -15.352], [0.645, 4.099, -15.302], [2.699, 2.169, -15.481], [4.748, 0.247, -15.464], [0.685, 0.244, -15.456], [4.69, 4.02, -15.275], [6.682, 5.923, -15.064], [6.707, 2.146, -15.039], [0.893, 2.213, -13.811], [2.713, 7.78, -13.752], [4.546, 2.147, -13.669], [4.714, 9.5, -13.593], [6.76, 7.932, -13.574], [6.693, 11.358, -13.581], [0.643, 9.638, -13.428], [2.859, 0.252, -13.434], [1.396, 5.652, -13.147], [5.261, 5.184, -13.255], [7.167, 4.123, -12.278], [0.684, 0.579, -11.876], [1.631, 3.384, -11.616], [3.768, 6.377, -11.695], [2.596, 9.546, -11.587], [7.978, 7.472, -11.412], [3.931, 1.916, -11.333], [5.013, 9.382, -11.261], [6.11, 0.182, -11.07], [6.171, 2.574, -10.68], [5.782, 7.273, -10.352], [8.066, 9.897, -10.633], [0.402, 5.221, -10.453], [2.16, 7.535, -10.224], [1.793, 1.556, -9.893], [3.619, 4.282, -10.488], [3.679, 11.187, -9.93], [6.101, 2.935, -8.09], [5.981, 8.43, -8.041], [1.993, 8.507, -7.946], [1.965, 2.943, -7.873], [0.04, 4.421, -8.079], [7.989, 9.847, -8.101], [4.022, 4.249, -8.037], [3.994, 9.898, -7.9], [0.0, 0.0, -6.015], [6.015, 7.088, -6.015], [0.0, 5.671, -6.015], [6.015, 1.418, -6.015], [4.01, 0.0, -6.015], [2.005, 7.088, -6.015], [4.01, 5.671, -6.015], [2.005, 1.418, -6.015], [2.005, 2.835, -4.01], [0.0, 9.924, -4.01], [2.005, 8.506, -4.01], [0.0, 4.253, -4.01], [6.015, 2.835, -4.01], [4.01, 9.924, -4.01], [6.015, 8.506, -4.01], [4.01, 4.253, -4.01], [4.01, 5.671, -2.005], [2.005, 1.418, -2.005], [4.01, 11.341, -2.005], [2.005, 7.088, -2.005], [8.019, 5.671, -2.005], [6.015, 1.418, -2.005], [8.019, 11.341, -2.005], [6.015, 7.088, -2.005], [6.015, 8.506, 0.0], [4.01, 4.253, 0.0], [6.015, 2.835, 0.0], [4.01, 9.924, 0.0], [2.005, 8.506, 0.0], [0.0, 4.253, 0.0], [2.005, 2.835, 0.0], [0.0, 9.924, 0.0], [0.0, 0.0, 2.005], [6.015, 7.088, 2.005], [0.0, 5.671, 2.005], [6.015, 1.418, 2.005], [4.01, 0.0, 2.005], [2.005, 7.088, 2.005], [4.01, 5.671, 2.005], [2.005, 1.418, 2.005], [2.005, 2.835, 4.01], [0.0, 9.924, 4.01], [2.005, 8.506, 4.01], [0.0, 4.253, 4.01], [6.015, 2.835, 4.01], [4.01, 9.924, 4.01], [6.015, 8.506, 4.01], [4.01, 4.253, 4.01], [4.01, 5.671, 6.015], [2.005, 1.418, 6.015], [4.01, 0.0, 6.015], [2.005, 7.088, 6.015], [0.0, 5.671, 6.015], [6.015, 1.418, 6.015], [0.0, 0.0, 6.015], [6.015, 7.088, 6.015], [0.047, 4.192, 7.974], [4.018, 4.249, 8.035], [3.985, 9.931, 8.042], [8.029, 9.995, 8.07], [6.024, 8.599, 7.973], [1.962, 8.51, 7.978], [2.056, 2.782, 8.028], [6.022, 2.813, 8.095], [0.144, 5.885, 9.694], [3.907, 5.787, 9.933], [6.066, 7.09, 9.895], [4.075, 11.234, 10.158], [0.071, 11.328, 10.203], [2.089, 1.437, 10.096], [6.011, 1.446, 10.218], [2.101, 7.417, 10.183], [1.563, 5.476, 11.758], [7.272, 4.47, 11.863], [2.5, 3.175, 11.852], [7.702, 2.058, 11.999], [6.434, 7.585, 12.227], [4.273, 5.211, 12.317], [0.583, 9.795, 12.271], [4.805, 2.306, 12.33], [4.379, 9.793, 12.329], [0.522, 7.618, 13.666], [6.559, 9.633, 13.709], [4.485, 7.639, 13.79], [0.712, 3.85, 13.829], [6.526, 5.694, 13.83], [2.499, 9.555, 13.833], [0.585, 11.565, 13.895], [4.596, 11.497, 14.002], [2.637, 1.943, 14.016], [2.502, 5.954, 14.11], [6.628, 1.832, 14.238], [4.586, 3.803, 14.364], [0.541, 5.808, 15.842], [6.617, 3.85, 15.899], [4.585, 9.525, 15.903], [0.552, 9.524, 15.863], [2.579, 3.964, 15.956], [4.584, 5.832, 15.905], [0.617, 2.029, 15.953], [6.586, 7.667, 15.914], [2.547, 7.696, 15.946], [6.617, 11.376, 16.003], [4.607, 1.951, 16.055], [2.573, 11.405, 16.048], [6.576, 5.787, 17.971], [2.586, 5.805, 17.975], [0.565, 7.654, 17.927], [6.598, 9.509, 18.008], [4.587, 7.684, 17.973], [2.576, 9.543, 18.019], [0.585, 11.43, 17.956], [6.614, 1.996, 17.981], [4.607, 11.392, 18.019], [2.59, 2.007, 18.013], [0.578, 3.932, 17.956], [4.586, 3.919, 17.973], [6.605, 7.652, 19.995], [2.592, 7.663, 19.971], [0.598, 9.57, 19.98], [6.612, 11.457, 19.963], [4.594, 9.554, 20.038], [2.59, 11.476, 20.011], [0.59, 2.006, 19.97], [6.577, 3.885, 19.954], [4.583, 1.998, 20.002], [2.595, 3.87, 19.986], [0.586, 5.767, 19.969], [4.589, 5.772, 20.006], [6.64, 9.58, 21.938], [2.6, 9.616, 21.993], [0.638, 11.516, 22.038], [6.597, 2.003, 21.945], [4.565, 11.492, 22.034], [2.6, 2.014, 22.123], [0.611, 3.84, 21.972], [6.598, 5.745, 21.952], [4.557, 3.87, 22.062], [2.614, 5.723, 21.968], [0.632, 7.667, 21.945], [4.597, 7.651, 22.015]]}}], "notes_on_the_results": {"notes": ["in all of its cells the two crystals have mixed, so the interface isn't abrupt: the barrier there is that of the mixed layer found, and not of the contact's own crystal and face, and the interface energy includes the heat of that reaction, as far as this thin cell and short search let it go", "the search could add or remove atoms at the chemical potentials given, as if from a reservoir, and the interface energy includes what that gained; had the two crystals been their only source, with pure elements left over, the same cells would give −0.78 J/m², or less if those elements reacted in turn", "in cell 2 the thin contact has sheared, changed its structure or lost its order, as most atoms in its middle have left its crystal's sites, and the interface energy includes what that gained", "the calculated gap is 0.2 to 0.4 eV narrower than the measured one"]}, "run_times": ["structure search with the learned potential PET-MAD, 7 runs (94 to 188 atoms): 343 to 970 s each on 16 vCPUs (AMD EPYC, Intel Xeon).", "r²SCAN relaxation in our DFT code, 3 runs (139 to 155 atoms): 158 to 419 s each on 16 vCPUs (AMD EPYC).", "r²SCAN single point in our DFT code (139 atoms): 708 s on 60 vCPUs (Intel Xeon).", "r²SCAN single point in our DFT code, 3 runs (150 to 188 atoms): 283 to 413 s each on 60 vCPUs (AMD EPYC).", "r²SCAN relaxation in our DFT code (188 atoms): 205 s on 60 vCPUs (AMD EPYC)."]}